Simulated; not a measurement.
{"formula": "PuI2F", "space_group": "R3m", "property": "band gap", "method": {"name": "HSE06, without phonons or spin–orbit coupling", "program": "dft", "known_error": "We have no test on such magnets, and in our tests on four magnetic dioxides of actinides HSE06 missed the measured gap by 0.3 eV on average."}, "notes": ["The least direct gap is taken within one spin.", "Spin–orbit coupling, which is left out, splits a partly filled f shell, and may change this gap markedly.", "Coordinates of k are in the reciprocal axes of the conventional cell.", "The remaining notes are on the crystal's structure and ground state.", "A partly filled 5f shell has several states in r²SCAN, and a calculation can end in one that is up to 0.1 eV per atom above the lowest, with another gap and another ranking of the magnetic orders.", "r²SCAN puts the filled 5f levels of plutonium too high and the empty ones too low, so the real gap may be much wider than r²SCAN's, as it was by 1.5 to 2 eV in our tests of three dioxides.", "r²SCAN+rVV10 can choose the wrong magnetic order, or give one to a crystal that really has none."], "caution": "The crystal's structure or ground state is in some doubt; see the notes after the results.", "values": {"band_gap_eV": 2.57, "gap_type": "indirect", "valence_top_at": "zone-boundary point k = (0, 0, 1.5)", "conduction_bottom_at": "Γ", "least_direct_gap_eV": 2.62, "least_direct_gap_at": "Γ", "band_gap_with_spin_orbit_eV": null}, "structure": {"cell": {"a": 4.196, "c": 23.385}, "sites": [["Pu", "3a", 0, 0, 0], ["I", "3a", 0, 0, 0.2399], ["I", "3a", 0, 0, 0.4268], ["F", "3a", 0, 0, 0.6661]], "relaxed_in": "r²SCAN+rVV10", "starting_structure": "a calculated one from the Alexandria database"}, "ground_state": {"method": "r²SCAN+rVV10", "program": "dft", "energy_above_hull_meV_per_atom": 0, "band_gap_eV": 0.47, "band_gap_with_spin_orbit_eV": 0.39, "magnetic_order": "ferromagnetic", "kind_of_order_is_decided_in_this_method": false}, "notes_on_the_results": {"notes": ["Both edges belong to the majority spin.", "HSE06 with spin–orbit coupling isn't set up here for magnets. The change that the coupling makes in r²SCAN+rVV10 would leave a gap of 2.49 eV, but what it does to this partly filled shell there needn't hold in HSE06.", "The remaining notes are on the crystal's structure and ground state.", "The ground state's moments on plutonium are the spins alone, without the orbital moments that spin–orbit coupling brings. The real moments on plutonium, and their order, may be quite different, or they may vanish.", "The magnetic order is undecided, since the lowest states are too close to rank with confidence.", "A distortion to a lower symmetry strains the crystal by up to 0.3% and shifts atoms by up to 0.02 Å, which is averaged out in the structure that is given.", "A run with spin–orbit coupling can settle in several states, so it was started both afresh and from the saved density of a run without the coupling. The start from the density gives the values with the coupling, since it ended 15 meV per Pu atom below the fresh start, which had a gap of 0.32 eV. These starts can't rule out a still lower state. Each run that read the density was on the DFT code, and its time includes a repeat of the run that saved it."]}, "run_times": {"this_property": ["HSE06 single point with band energies, 2 runs (4 atoms, 64 k-points, bands at 7 k-points, spin-polarised): 4.8 to 11 min each on 16 vCPUs (Intel Xeon).", "PBEsol+U single point, 2 runs (4 atoms, 24 k-points, spin-polarised): 11 to 18 s each on 4 vCPUs (Intel Xeon).", "PBEsol+U search for the lowest filling of the orbitals (4 atoms, 24 k-points, spin-polarised, light settings): 65 s on 4 vCPUs (Intel Xeon).", "Together these used 4.2 vCPU-hours."]}}